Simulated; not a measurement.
{"formula": "C2H8Br3CuNO", "space_group": "P-1", "property": "altermagnetism and spin splitting", "method": {"name": "r²SCAN+rVV10", "program": "dft", "known_error": "Its classing of a given order agreed with a second analysis for all 137 antiferromagnets in our tests, so it is as sure as the calculated order and structure."}, "notes": ["In the calculated order, spins are opposed in all of the Cu–Cu pairs at 3.66 Å and in none at 3.69 Å. The real crystal's pattern can be another.", "The remaining notes are on the crystal's structure and ground state.", "r²SCAN binds monovalent Cu in halides too weakly against divalent Cu and the metal, by 0.3 to 0.5 eV for each Cu atom in our tests against measurement. So it makes the real CuCl, CuBr and CuI unstable, and halides with less Cu too stable.", "Without a U, the gap in r²SCAN+rVV10 of a compound with moments on an open d shell can be several times too narrow.", "r²SCAN+rVV10 can choose the wrong magnetic order, or give one to a crystal that really has none."], "values": {"is_altermagnet": false, "largest_spin_moment_within_a_sphere_μB": 0.5}, "structure": {"cell": {"a": 6.387, "b": 8.044, "c": 8.728, "alpha": 67.7, "beta": 79.31, "gamma": 78.27}, "sites": [["N", "2i", 0.2257, 0.2517, 0.4934], ["H", "2i", 0.0557, 0.3572, 0.2072], ["H", "2i", 0.1072, 0.3211, 0.5538], ["H", "2i", 0.1337, 0.3703, 0.7833], ["H", "2i", 0.1648, 0.1483, 0.4828], ["H", "2i", 0.2086, 0.5367, 0.0912], ["H", "2i", 0.3487, 0.1929, 0.5674], ["H", "2i", 0.3808, 0.4761, 0.3472], ["H", "2i", 0.4383, 0.2926, 0.2724], ["Cu", "2i", 0.239, 0.9283, 0.1096], ["C", "2i", 0.1361, 0.4609, 0.216], ["C", "2i", 0.3117, 0.3739, 0.3271], ["O", "2i", 0.0144, 0.4202, 0.7158], ["Br", "2i", 0.1282, 0.9114, 0.8604], ["Br", "2i", 0.2789, 0.874, 0.3949], ["Br", "2i", 0.4185, 0.2493, 0.9419]], "relaxed_in": "r²SCAN+rVV10", "starting_structure": "a calculated one from the Materials Project"}, "ground_state": {"method": "r²SCAN+rVV10", "program": "dft", "energy_above_hull_meV_per_atom": 91, "magnetic_order": "antiferromagnetic"}, "notes_on_the_results": {"notes": ["It isn't an altermagnet, since a translation takes one spin's atoms to the other's, which makes the two spins' bands the same at every k-point. None of the orders that were searched is one."]}}